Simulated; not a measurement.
{"formula": "BaTb2PdO5", "space_group": "P4/mbm", "property": "electronic permittivity and Born charges", "method": {"name": "HSE06 perturbation theory, with the ions held, on the structure from r²SCAN", "program": "our DFT code", "known_error": "In our tests of HSE06 on 19 crystals without moments, the electronic permittivity was typically 2% from the measured one, and at worst 35% too low, but no tested crystal had 4f in the core."}, "notes": ["The indices and the reflectance, at normal incidence, hold well below the gap and above the vibrations, and the polarisability is by Clausius and Mossotti's relation. A single permittivity is a mean over directions, and the single index and the reflectance follow from the mean electronic permittivity. The principal indices are listed lowest first, and the birefringence is their spread.", "Tensors have x along a and y in the plane of a and b, and a Born tensor is that of the atom at its site's listed position, with a row for each direction of the field. An element's sites are numbered in the structure's order.", "The structure's stability wasn't tested in HSE06.", "The remaining notes are on the crystal's structure and ground state.", "Tb is calculated as trivalent, with its 4f electrons held in the core, so their moment and levels are left out. Its PAW file is pslibrary's, regenerated with an added f projector that was set by agreement with VASP.", "Tb's filled 4f level can really lie above the anions' bands, and narrow the gap greatly.", "The gap in r²SCAN is usually too narrow, unless a real 4f level lies inside it."], "structure": {"cell": {"a": 6.547, "c": 5.864}, "sites": [["Ba", "2a", 0, 0, 0], ["Tb", "4h", 0.1729, 0.6729, 0.5], ["Pd", "2d", 0, 0.5, 0], ["O", "2b", 0, 0, 0.5], ["O", "8k", 0.3592, 0.8592, 0.2577]], "relaxed_in": "r²SCAN", "starting_structure": "a measured one from the Crystallography Open Database"}, "values": {"electronic_permittivity": 4.69, "refractive_index": 2.17, "principal_refractive_indices": [2.131, 2.131, 2.233], "birefringence": 0.102, "reflectance_below_the_gap": 0.136, "electronic_polarisability_Å3_per_formula_unit": 16.5, "electronic_permittivity_tensor": [[4.54, 0, 0], [0, 4.54, 0], [0, 0, 4.98]], "born_charges_e": [{"site": "Ba", "mean": 2.84, "tensor": [[2.87, -0.07, 0], [0.07, 2.87, 0], [0, 0, 2.77]]}, {"site": "Tb", "mean": 4.12, "tensor": [[4.15, 0.46, 0], [0.46, 4.15, 0], [0, 0, 4.06]]}, {"site": "Pd", "mean": 1.2, "tensor": [[0.44, -0.97, 0], [-0.97, 0.44, 0], [0, 0, 2.72]]}, {"site": "O1", "mean": -2.65, "tensor": [[-2.88, 0.29, 0], [-0.29, -2.88, 0], [0, 0, -2.2]]}, {"site": "O2", "mean": -2.41, "tensor": [[-2.18, -0.31, 0.43], [-0.31, -2.18, 0.43], [0.62, 0.62, -2.85]]}]}, "ground_state": {"method": "r²SCAN", "program": "our DFT code", "energy_above_hull_meV_per_atom": 0, "magnetic_order_without_4f_moments": "none"}, "run_times": {"this_property": ["Our DFT code, HSE06 single point (18 atoms, 3×3×3 k-mesh): 71 s on 16 vCPUs (AMD EPYC).", "Our DFT code, HSE06 DFPT permittivity and Born charges with their ground state (18 atoms, 3×3×3 k-mesh): 3.9 min on 16 vCPUs (AMD EPYC).", "Together these used 81 vCPU-minutes."]}}